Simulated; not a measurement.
{"what": "The least recoil energy that knocks Ni off a surface, as in sputtering and in the ion step of plasma atomic layer etching", "surface": "bare Ni(111)", "kick": "It's given to the Ni atom, 25° from the outward normal, towards one azimuth that was drawn at random from those with no atom straight ahead.", "series": "Other records change the material, its ending, the modifier, its coverage, the kicked atoms or the angle.", "method": "Born–Oppenheimer molecular dynamics in plane-wave PAW DFT, with r²SCAN in VASP, a cutoff of 400 eV and no dipole correction. It has a shifted 2×2 mesh, Gaussian smearing of 0.2 eV, whose free energy it follows, and the PAW file Ni.", "search": "The kicked atoms are given one common velocity, and the rest start still, at 0 K. Velocity Verlet moves them on VASP's forces, with no thermostat and a time step that keeps each move under about 0.1 Å. As bonds stretch, the electrons are solved again from spin-polarised starts, and a lower state is taken. A trial near the threshold then goes back to about where that state became the lower. The energy that it still gains is added to the outward motion of the kicked atoms and their ligands. A trial ends once the leading atom has turned back, or has come clear, with whatever it carries, by 2.5 Å more than the covalent radii's sum and at least 4 Å, or by 0.8 Å less once it's over the whole slab and pulled by under 0.2 eV/Å. One that does neither in 1.6 ps or 700 steps, or that nears the slab's next image, counts as not leaving. One that is clear counts as leaving if it has energy to spare. That is its kinetic energy along the normal, less the binding that remains and the numerical drift of the total energy, of which a hot molecule, or one with atoms that weren't kicked, is charged only its rise's share. The binding comes from the slab and the fragment calculated apart, each neutral and as it stands. Kicks are tried until one that takes it off and one that doesn't lie within 6%. That assumes that a stronger kick never does less, which can fail where the atom runs into others or can take them with it. Where that seemed likely, a weaker kick was tried too.", "limits": "This is one site and one direction, and counts only the first flight. What leaves is taken to be neutral, and the electrons stay in their lowest state that was found. Their total spin is free to change, which a real flight may be too quick for, and would then cost more. There are no vibrations, which would spread the threshold, and no spin–orbit coupling, which would lower it for a heavy open-shell atom. It isn't the ion energy at which sputtering begins, since an ion passes on only part of its energy, and that has to be turned outwards.", "check_against_measurements": "Three thresholds in r²SCAN were checked against electron-beam damage. A threshold's largest part is the energy to free an atom, which was checked by 24 elements' cohesive energies, without zero-point or spin–orbit terms. In r²SCAN those are a mean of 0.36 eV (6%) off, and the differences between elements 0.51 eV (25%), of which 94% have the right sign. The three thresholds meet the marks that were set beforehand, but those differences miss theirs, of 20%, so a comparison between elemental solids is rough. Ni's own cohesive energy is 4.64 eV, 4.4% over the measured one (Kittel, 2005).", "slab": "Ni₆₀, over 62 Å². The slab was cut from the bulk crystal, with 5 atomic layers. The lowest 2 are held at the bulk's places. Its lattice is r²SCAN+rVV10's, from our DFT code. Its free atoms were relaxed in r²SCAN in VASP, to a largest force of 0.04 eV/Å. The relaxation was local, and in this one cell, so it can miss a reconstruction of the real face.", "threshold_in_r²SCAN": {"eV": 7.23, "between_eV": [7.04, 7.427], "found": "as the middle of those two kicks, to within 2.7%", "the_Ni_leaves_just_above_it_as": "Ni", "ratio_to_the_frozen_removal_energy": 1.22, "note": "After a kick of 7.04 eV, Ni turns back, with any bonds to the slab stretched far or broken. It then still has 1.0 eV of sideways motion, and wasn't followed further, so it might bounce off, and a kick under this threshold remove it in the end."}, "the_kicked_atoms": {"about": "In r²SCAN, before the kick. Bonds are judged by distance, up to 1.25 times the covalent radii's sum, but none is counted between a compound's cations, and only one for an H on a non-metal. Bader's charges scatter by about 0.1 e between like atoms.", "kicked_mass_Da": 58.7, "depth_of_the_Ni_under_the_highest_atom_Å": 0.0, "bonds_to_the_rest_Å": {"Ni–Ni": [2.44, 2.44, 2.44, 2.45, 2.45, 2.45, 2.45, 2.45, 2.45]}, "Bader_charges_e": {"the_kicked_Ni": -0.03, "mean_of_the_atoms_that_hold_it": {"Ni": -0.01}}, "the_slab's_moment_μB": 45.39}, "frozen_removal_energy": {"about": "The energy to take the kicked atoms far away with every atom frozen, theirs and the slab's, as single points on the r²SCAN structure. The slab and the free atoms are each neutral, and each the lowest that a few starting spins led to. The other methods start from r²SCAN's electronic states, and only rVV10 has long-range dispersion. Nothing relaxes, so it's more than a desorption energy.", "eV": {"r²SCAN": 5.91, "r²SCAN+rVV10": 6.18, "PBEsol": 6.76, "RPBE": 5.06}, "the_methods": "agree that it costs energy", "spread_eV": 1.7, "spread_%_of_r²SCAN's": 28.7, "moments_in_r²SCAN_μB": {"free Ni": 2, "the slab that is left": 44.51}, "note": "The slab that is left has 37.0 μB in PBEsol and 37.3 μB in RPBE."}, "trials_in_r²SCAN": [{"kick_eV": 7.04, "outcome": "the Ni turned back, while still moving fast sideways", "after_fs": 333, "steps_calculated": 91, "highest_rise_Å": 4.36, "drift_of_the_total_energy_%_of_the_kick": 0.1}, {"kick_eV": 7.427, "outcome": "Ni leaves", "after_fs": 202, "steps_calculated": 68, "highest_rise_Å": 4.61, "kinetic_energy_along_the_normal_eV": 0.25, "binding_that_remains_eV": 0.14, "spare_eV": 0.09, "drift_of_the_total_energy_%_of_the_kick": 0.3}, {"kick_eV": 7.835, "outcome": "Ni leaves", "after_fs": 187, "steps_calculated": 67, "highest_rise_Å": 4.74, "kinetic_energy_along_the_normal_eV": 0.47, "binding_that_remains_eV": 0.12, "spare_eV": 0.5, "drift_of_the_total_energy_%_of_the_kick": -1.9}, {"kick_eV": 9.453, "outcome": "Ni leaves", "after_fs": 121, "steps_calculated": 57, "highest_rise_Å": 4.43, "kinetic_energy_along_the_normal_eV": 2.08, "binding_that_remains_eV": 0.19, "spare_eV": 1.92, "drift_of_the_total_energy_%_of_the_kick": -0.3}], "the_slowest_flight_that_left": {"about": "In r²SCAN, after the kick of 7.427 eV. The rise, the kinetic energy and the pull are along the normal, for the centre of mass of the kicked atoms with any ligands that hung on them, less any that have broken away. Their moment is that within the PAW spheres, which hold only part of it.", "columns": ["fs", "rise_Å", "kinetic_energy_eV", "the_cell's_potential_energy_eV", "pull_back_eV_per_Å", "moment_μB"], "rows": [[12.3, 0.54, 5.53, 0.76, 1.42, 1.0], [24.23, 1.03, 4.93, 1.6, 1.08, 1.08], [37.0, 1.53, 4.25, 2.37, 1.65, 1.17], [50.88, 2.02, 3.35, 3.22, 1.98, 1.23], [69.0, 2.57, 2.29, 4.14, 1.86, 1.33], [86.56, 3.01, 1.55, 4.78, 1.47, 1.45], [113.12, 3.53, 0.89, 5.39, 1.02, 1.56], [147.02, 4.03, 0.49, 5.77, 0.61, 1.63], [192.93, 4.53, 0.27, 6.0, 0.27, 1.61]], "hardest_pull_eV_per_Å": 1.99, "at_a_rise_of_Å": 1.94, "as_Ni_comes_clear": {"angle_from_the_normal_deg": 64, "kinetic_energy_of_its_sideways_motion_eV": 1.04, "kinetic_energy_of_the_slab_eV": 0.14, "largest_move_of_an_atom_of_the_slab_Å": 0.17}}, "least_energy_of_a_particle_that_could_give_the_kick": {"about": "By the kinematics of one elastic head-on collision, from the r²SCAN threshold. They hold only for one direct hit from behind the atom, as by an electron that has crossed a thin foil, and aren't thresholds for a plasma's ions.", "an_ion_eV": {"He": 30.3, "Ne": 9.5, "Ar": 7.5, "Kr": 7.47, "Xe": 8.47}, "an_electron_keV": 166.0}, "tests_of_the_method": {"The frozen removal energy in r²SCAN on a Γ-centred 5×5 mesh": {"eV": 5.89, "difference_eV": -0.01, "difference_%": -0.2}}, "structure": {"about": "In Å, with atoms counted from 0.", "cell": [[8.488, 0.0, 0.0], [-4.244, 7.351, 0.0], [0.0, 0.0, 22.0]], "symbols": ["Ni", "Ni", "Ni", "Ni", "Ni", "Ni", "Ni", "Ni", "Ni", "Ni", "Ni", "Ni", "Ni", "Ni", "Ni", "Ni", "Ni", "Ni", "Ni", "Ni", "Ni", "Ni", "Ni", "Ni", "Ni", "Ni", "Ni", "Ni", "Ni", "Ni", "Ni", "Ni", "Ni", "Ni", "Ni", "Ni", "Ni", "Ni", "Ni", "Ni", "Ni", "Ni", "Ni", "Ni", "Ni", "Ni", "Ni", "Ni", "Ni", "Ni", "Ni", "Ni", "Ni", "Ni", "Ni", "Ni", "Ni", "Ni", "Ni", "Ni"], "positions": [[-1.415, 2.45, 2.0], [-1.415, 4.901, 2.0], [-3.537, 6.126, 2.0], [0.707, 1.225, 2.0], [0.707, 3.675, 2.0], [2.829, 0.0, 2.0], [2.829, 2.45, 2.0], [2.829, 4.901, 2.0], [0.707, 6.126, 2.0], [4.951, 1.225, 2.0], [4.951, 3.675, 2.0], [7.073, 0.0, 2.0], [-0.707, 1.225, 4.001], [-0.707, 3.675, 4.001], [-2.829, 4.901, 4.001], [1.415, 0.0, 4.001], [1.415, 2.45, 4.001], [-0.707, 6.126, 4.001], [3.537, 1.225, 4.001], [3.537, 3.675, 4.001], [1.415, 4.901, 4.001], [5.659, 0.0, 4.001], [5.659, 2.45, 4.001], [3.537, 6.126, 4.001], [-0.001, -0.002, 6.008], [-0.001, 2.448, 6.008], [-2.123, 3.674, 6.008], [-2.123, 6.124, 6.008], [2.121, 1.223, 6.008], [0.0, 4.899, 6.008], [4.243, -0.002, 6.008], [4.243, 2.449, 6.008], [2.121, 3.674, 6.009], [2.121, 6.124, 6.009], [6.365, 1.223, 6.009], [4.243, 4.899, 6.008], [-3.54, 6.121, 8.025], [0.705, 1.221, 8.024], [-1.416, 2.446, 8.024], [-1.416, 4.896, 8.025], [2.826, -0.005, 8.025], [0.704, 3.671, 8.025], [0.704, 6.12, 8.025], [4.948, 1.221, 8.025], [2.828, 2.445, 8.025], [2.827, 4.897, 8.025], [7.072, -0.004, 8.024], [4.949, 3.671, 8.025], [-2.83, 4.898, 10.013], [1.413, -0.002, 10.011], [-0.709, 1.225, 10.012], [-0.707, 3.675, 10.012], [-0.707, 6.124, 10.013], [1.414, 2.448, 10.013], [1.415, 4.899, 10.011], [5.657, -0.001, 10.012], [3.536, 1.223, 10.011], [3.536, 3.674, 10.012], [3.536, 6.125, 10.012], [5.658, 2.45, 10.012]], "held_atoms": [0, 1, 2, 3, 4, 5, 6, 7, 8, 9, 10, 11, 12, 13, 14, 15, 16, 17, 18, 19, 20, 21, 22, 23], "kicked_atoms": [48], "direction_of_the_kick": [0.195, -0.375, 0.906], "moves_of_over_0.2_Å_by_the_end_of_the_trial_at_7.427_eV": {"Ni 48": [1.65, -3.21, 4.61]}}, "run_times": ["r²SCAN relaxation in VASP (60 atoms): 1,165 s on 32 vCPUs (Intel Xeon).", "single point in VASP (r²SCAN), 7 runs (59 to 60 atoms): 435 to 3,437 s each on 32 vCPUs (AMD EPYC, Intel Xeon).", "single points of a free atom or molecule in VASP, in several spin states (r²SCAN) (1 atoms): 456 s on 16 vCPUs (AMD EPYC).", "a leg of a r²SCAN trajectory in VASP, 22 runs (60 atoms): 1,420 to 11,290 s each on 32 vCPUs (AMD EPYC, Intel Xeon).", "single points in VASP (r²SCAN, r²SCAN+rVV10, PBEsol, RPBE), 2 runs (59 to 60 atoms): 1,264 to 1,386 s each on 32 vCPUs (AMD EPYC, Intel Xeon).", "single points of a free atom or molecule in VASP, in several spin states (r²SCAN, r²SCAN+rVV10, PBEsol, RPBE) (1 atoms): 834 s on 16 vCPUs (AMD EPYC).", "r²SCAN single point in VASP, with Bader's charges by critic2 (60 atoms): 608 s on 32 vCPUs (AMD EPYC)."]}